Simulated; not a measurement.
{"formula": "Co2GeS4", "space_group": "Fd-3m", "property": "lattice thermal conductivity", "of": {"temperature_K": 300}, "method": {"name": "the phonons' Boltzmann equation with three-phonon, four-phonon and isotope scattering but none by electrons or spins, and wave-like tunnelling between branches, on forces from r²SCAN", "program": "The DFT code, phono3py 4.13 and FourPhonon 1.3, with our own scripts for the force constants", "known_error": "In our test on six metals, against the lattice's part in published calculations that have the electrons' scattering, three came within 15% and three were about 2 to 4 times too high, and four carbides and nitrides that we checked for their high values were 4 to 9 times too high."}, "notes": ["The crystal is taken as perfectly ordered, and any mixing of its elements on one kind of site, as in a solid solution, would usually lower the conductivity, and greatly if their masses differ widely.", "The conductivity is a mean over directions, for the perfect lattice as it is at 0 K, whether or not that survives to this temperature.", "The force constants were fitted to the forces in 42 randomly displaced supercells, without the long-range forces of Born charges, which need a gap.", "The forces are those of the ferromagnetic state that was calculated, at 0 K. Heat that the spins carry is left out, and so is their scattering of phonons. That scattering would lower the lattice's part, above all where the spins are disordered.", "In r²SCAN the crystal has no gap, or one of under 0.1 eV. Heat that electrons carry, which is most of a good metal's, is left out, and so is their scattering of phonons. In our test, InAs, InSb and black phosphorus, whose calculated gaps are under 0.1 eV, came within 13% of their measured conductivities. Cu, TiC and θ-TaN came within 15% of the lattice's part in published calculations that have that scattering, but W was 4 times as high. Al was about 2 to 3.5 times as high as published even without it. TiN, HfN, TaC and NbC, which were checked for their high values, were 4 to 9 times as high as published lattice parts.", "The strongest bonds set the cubic forces' share, which says little of a loosely held atom.", "The carriers' medians are weighted by the heat that each mode carries, and that of the free path needn't be the product of the other two. These medians follow whichever modes still carry the heat, so more scattering can raise them.", "Branches are counted from the lowest at each wavevector.", "The phonons' mesh has 729 wavevectors, and a listed mode's share of the heat is that of all its equivalent wavevectors together. The modes nearest Γ also stand for the longer waves that the mesh misses, so their shares, and those of the lowest frequencies, depend on the mesh.", "Tunnelling between branches is in the conductivity, and is left out of the shares of the heat and of the medians.", "The heat capacity and the diffusivity too are the vibrations' alone.", "The supercells' electrons are smeared by 0.2 eV, which weakens any anomaly that comes from the Fermi surface.", "Wavevectors q are in the reciprocal axes of the conventional cell.", "The remaining notes are on the crystal's structure and ground state.", "Without a U, r²SCAN can turn an insulating sulfide or selenide with moments into a metal, as r²SCAN did GaV₄S₈ in our tests, though most such metals had no gap in HSE06 either.", "r²SCAN can give a metal moments that are too large, or that the real one lacks, and can choose the wrong order."], "values": {"conductivity_W_per_m_K": 4.8, "isotopically_pure_conductivity_W_per_m_K": 4.8, "conductivity_in_100_nm_grains_W_per_m_K": 3.7, "frequency_below_which_heat_is_carried_in_100_nm_grains_cm-1": {"50%": 90, "90%": 203}, "percent_of_heat_by_the_lowest_three_branches_in_100_nm_grains": 53, "lattice_thermal_diffusivity_mm2_per_s": 2.1, "isochoric_heat_capacity_MJ_per_m3_K": 2.28, "heat_carriers": {"median_free_path_nm": 13, "median_speed_km_per_s": 2.7, "median_lifetime_ps": 5.1, "percent_of_heat_capacity_that_carries_half_the_heat": 1.9}, "frequency_below_which_heat_is_carried_cm-1": {"50%": 71, "90%": 188}, "percent_of_heat_by_frequency_cm-1": {"0 to 25": 10, "25 to 50": 25, "50 to 75": 18, "75 to 100": 10, "100 to 125": 9, "125 to 150": 7, "150 to 175": 8, "175 to 200": 4, "200 to 225": 3, "225 to 250": 2, "over 250": 4}, "percent_of_heat_by_branch": {"1": 20, "2": 23, "3": 20, "4": 3, "5": 4, "6": 3, "7 to 42": 27}, "modes_that_carry_the_most_heat": [{"branch": 3, "at": "q = (1/9, 1/9, 1/9)", "equivalent_wavevectors": 8, "frequency_cm-1": 40, "speed_km_per_s": 5.9, "lifetime_ps": 21, "percent_of_heat": 6.0}, {"branch": 3, "at": "q = (2/9, 0, 0)", "equivalent_wavevectors": 6, "frequency_cm-1": 41, "speed_km_per_s": 5.2, "lifetime_ps": 27, "percent_of_heat": 4.2}, {"branch": 1, "at": "q = (1/9, 1/9, 1/9)", "equivalent_wavevectors": 8, "frequency_cm-1": 18, "speed_km_per_s": 2.7, "lifetime_ps": 69, "percent_of_heat": 4.0}, {"branch": 2, "at": "q = (1/9, 1/9, 1/9)", "equivalent_wavevectors": 8, "frequency_cm-1": 18, "speed_km_per_s": 2.7, "lifetime_ps": 69, "percent_of_heat": 4.0}, {"branch": 3, "at": "q = (1/3, 1/9, 1/9)", "equivalent_wavevectors": 24, "frequency_cm-1": 70, "speed_km_per_s": 5.2, "lifetime_ps": 6.8, "percent_of_heat": 3.2}, {"branch": 1, "at": "q = (1/3, 1/9, 1/9)", "equivalent_wavevectors": 24, "frequency_cm-1": 36, "speed_km_per_s": 3.2, "lifetime_ps": 15, "percent_of_heat": 2.7}, {"branch": 2, "at": "q = (1/3, 1/9, 1/9)", "equivalent_wavevectors": 24, "frequency_cm-1": 39, "speed_km_per_s": 3.0, "lifetime_ps": 14, "percent_of_heat": 2.2}, {"branch": 3, "at": "q = (2/9, 2/9, 0)", "equivalent_wavevectors": 12, "frequency_cm-1": 62, "speed_km_per_s": 5.3, "lifetime_ps": 7.7, "percent_of_heat": 2.0}], "heat_capacity_weighted_anharmonic_linewidth_percent_of_frequency": 1.7, "cubic_forces_at_classical_thermal_displacements_percent_of_harmonic": 21, "four_phonon_percent_of_heat_carrying_phonons_scattering": 4, "tunnelling_percent_of_conductivity": 9}, "structure": {"origin_choice": 2, "cell": {"a": 9.719}, "sites": [["Co", "16c", 0, 0, 0], ["Ge", "8b", 0.375, 0.375, 0.375], ["S", "32e", 0.2366, 0.2366, 0.2366]], "relaxed_in": "r²SCAN", "starting_structure": "a calculated one from the Open Quantum Materials Database"}, "ground_state": {"method": "r²SCAN", "program": "dft", "energy_above_hull_meV_per_atom": 93, "magnetic_order": "ferromagnetic"}, "notes_on_the_results": {"notes": ["The conductivity would be 4% higher without four-phonon scattering, and 2% lower in the relaxation-time approximation.", "Our own correction for the longest sound waves, which phono3py's mesh samples poorly, gives 10% of the conductivity.", "The grains' walls are taken to scatter every phonon. The conductivity in grains includes 0.40 W/(m K) of tunnelling, which was calculated again with the walls' scattering added to the modes' widths.", "Tunnelling isn't calculated again for the mean values without four-phonon scattering and with one isotope of each element, but is held at 0.42 W/(m K).", "By the fitted force constants, the lowest optical mode at Γ is 91 cm⁻¹, with 59% of its kinetic energy on Ge and 41% on S; and the lowest mode of the waves that double the cell, at L, is 65 cm⁻¹, moving the atoms mostly across the wavevector, with 45% of its kinetic energy on S, 37% on Co and 18% on Ge. A mode can be low because its atoms are heavy, so these shares needn't show which atom is held most loosely.", "A separate calculation of its harmonic spectrum, by frozen waves, found no imaginary mode at its own wavevectors."]}, "run_times": {"this_property": ["Drawing of randomly displaced supercells: 1 s on 4 vCPUs (AMD EPYC).", "r²SCAN single point, 48 runs (spin-polarised): from 33 s (42 atoms, 32 k-points) to 4.5 min (70 atoms, 50 k-points) on 16 vCPUs, summing to 58 min.", "phono3py and FourPhonon, phonon Boltzmann transport with three-phonon scattering and randomly sampled four-phonon processes, after a fit of force constants to given forces (14 atoms, 729 three-phonon q-points): 83 s on 16 vCPUs (Intel Xeon).", "Together these used 16 vCPU-hours."]}}